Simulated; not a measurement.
{"formula": "In2NbBr4Cl2", "space_group": "C2/m", "property": "refractive index and optical absorption", "method": {"name": "r²SCAN+rVV10 by independent particles, moved to HSE06's gap, without excitons, local fields, phonons or spin–orbit coupling", "program": "dft", "known_error": "We have no test on magnets, and in our tests on 54 other crystals with direct gaps over 1.2 eV, it missed the refractive index measured below the gap by 3% on average."}, "notes": ["Spin–orbit coupling, which is left out, may change the gap and this spectrum.", "The onsets share the error of HSE06's gap. In our one test on a magnet of a 4d or 5d metal HSE06's gap was about 2 eV wider than the measured one, and in 44 magnetic insulators of 3d metals it missed by 0.7 eV on average.", "The remaining notes are on the crystal's structure and ground state.", "Without a U, the gap in r²SCAN+rVV10 of a compound with moments on an open d shell can be several times too narrow.", "r²SCAN+rVV10 can choose the wrong magnetic order, or give one to a crystal that really has none."], "caution": "Some of these results are doubtful; see the notes after them.", "values": {"refractive_index_at_long_wavelengths": 2.27, "electronic_permittivity": 5.16, "refractive_index_at_589_nm": 2.4, "refractive_index_at_589_nm_by_polarisation": {"at 14° from c": 2.35, "at 11° from b": 2.38, "at 48° from a": 2.47}, "birefringence_at_long_wavelengths": 0.053, "birefringence_at_589_nm": 0.114, "abbe_number": null, "onset_of_direct_absorption_at_1_per_μm_eV": 1.56, "onset_above_band_gap_eV": 0.33, "onset_of_direct_absorption_at_10_per_μm_eV": 3.64, "direct_absorption_at_589_nm_per_μm": 1.3, "efficiency_of_an_ideal_solar_cell_0.5_μm_thick_by_direct_absorption_percent": 12.9}, "structure": {"cell": {"a": 11.906, "b": 7.439, "c": 7.601, "beta": 128.9}, "sites": [["In", "4i", 0.248, 0, 0.7481], ["Nb", "2a", 0, 0, 0], ["Br", "8j", 0.0359, 0.2458, 0.7953], ["Cl", "4i", 0.2499, 0, 0.3031]], "relaxed_in": "r²SCAN+rVV10", "starting_structure": "a calculated one from the Alexandria database"}, "ground_state": {"method": "r²SCAN+rVV10", "program": "dft", "energy_above_hull_meV_per_atom": 60, "magnetic_order": "antiferromagnetic"}, "notes_on_the_results": {"notes": ["Every transition is moved up by 0.91 eV, which makes the least direct gap 1.48 eV, as in HSE06. The band gap in HSE06 is 1.23 eV, and without phonons nothing is absorbed between the two.", "The transition across r²SCAN+rVV10's least direct gap is forbidden or nearly so: its Kane energy 2|p|²/m is under 0.01 eV. The first transition at that point whose mean Kane energy is 1 eV or more lies 2.23 eV higher.", "Some polarisation reaches 1 per μm at 1.54 eV, but from 2.25 to 2.59 eV none does, and only at 2.61 eV do they all. The first polarisation lies at 41° from c and the last at 38° from c, 76° apart. In between, the strongest absorption falls back to 0.00 per μm, at 2.46 eV.", "Up to 8 eV, the mean ε₂, smoothed by 0.1 eV, has 5 peaks, of which the lowest in energy and the most prominent are 0.23 at 1.6 eV, 4.7 at 3.9 eV, 6.6 at 5.5 eV and 8.0 at 6.4 eV.", "Light of 589 nm lies above the direct gap, so the index there is the real part of a complex one, which we haven't tested and which can change fast with the wavelength. The mean index rises by 0.2063 from 656 to 486 nm, for an Abbe number of 6.8, which doesn't count, since the crystal absorbs at or near those wavelengths.", "Sunlight (AM1.5G) offers 38.5 mA/cm² above the band gap of 1.23 eV, of which a film 500 nm thick on a mirror, with no reflection at its front, absorbs 15.4 by direct transitions. With only the radiative loss of a perfect absorber with that gap, a film's efficiency would be 12.9%. That is as uncertain as the absorption near the edge.", "The shift exceeds the gap that it corrects, so the strength of the absorption near the edge is uncertain. Where that absorption is strong, the index is uncertain too, even at long wavelengths. In a magnet one shift for all transitions is crude, and those within an ion's own shell, which colour many such crystals, are missing. Its magnetic order, with its orbitals, has less symmetry than the given structure, and so adds to any difference between polarisations. Domains, or warmth, would average that part out.", "A weaker band lies below the main absorption, and the onset at 1 per μm may be either's.", "The remaining notes are on the crystal's structure and ground state.", "The crystal's strongest bonds, judged by their lengths, formed layers before its relaxation, and now form a three-dimensional network."]}, "run_times": {"this_property": ["HSE06 single point with band energies (18 atoms, 18 k-points, bands at 7 k-points, spin-polarised): 68 s on 32 vCPUs (Intel Xeon).", "r²SCAN+rVV10 single point with independent-particle optics (18 atoms, 72 k-points, 36-point k-mesh for the optics, 184 bands, k·p interpolation between the k-points, spin-polarised): 1.8 min on 16 vCPUs (Intel Xeon).", "r²SCAN+rVV10 single point with independent-particle optics (18 atoms, 72 k-points, 1 k-point for the optics, 39 empty bands, spin-polarised): 73 s on 16 vCPUs (Intel Xeon).", "Together these used 85 vCPU-minutes."]}}